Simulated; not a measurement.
{"film": "amorphous In–Ga–Zn oxide (In:Ga:Zn = 1:1:4)", "defect": "one added H", "method": "Plane-wave PAW DFT in VASP 6.6.1, with the potentials In_d, Ga_d_GW, Zn, O and H, at 450 eV, in a periodic amorphous cell of about 72 metal atoms, made self-consistent at the one k-point (¼, ¼, ¼). Each run begins with a rough one in PBEsol, which in a charged cell gives a BRMIX warning, as it starts from neutral atoms. Every run is a single point at a structure that r²SCAN relaxed in our DFT code, in a cell that a learned potential had quenched. A defect's structure is a minimum from a search about one site. It needn't be the lowest there, nor its charge the stable one. The cell has one defect for about 100 O, and a uniform background cancels any charge. Its O are matched to the perfect film's by the least movement, which also names any vacant site, and a distance from the defect is from the nearest of that site and its H. r²SCAN and LAK are meta-GGAs, and HSE06 is a screened hybrid. A shift is a core electron's binding energy, as XPS sees it, less its element's mean in the perfect cell. An initial-state shift has no hole, and is that of the depth of r²SCAN's 1s level, for the metals too. A shift with the hole comes from the cost in total energy of taking an electron from one atom's O 1s, In 3d, Ga 2p or Zn 2p shell and out of the cell, while the valence electrons relax, without spin, and the atoms and the other core electrons are held. That cost less the 1s level's depth is set against its mean over eight O, or two atoms of that metal, drawn at random from the perfect cell, and the difference is added to the initial-state shift. A defect's cell is aligned with the perfect one on the levels of the half of the atoms that lie furthest from the defect. The atoms described are any hydroxyl's O, the nearest metal to any H on metal and, where electrons are trapped, the nearby metal or pair of metals whose spheres gain most s electrons in r²SCAN. Beside an H, those must also match the metals that hold the electrons in our DFT code. If that leaves no O or no metal, the most changed one is added, which is that within 4 Å whose 1s level the defect moves most, up or down. In, Ga and Zn count as bonded to O within 2.65, 2.35 and 2.5 Å, and to H within 2.45, 2.2 and 2.25, and H to O within 1.3.", "film's_making": "The film is modelled by 6 cubic, periodic and stoichiometric cells of 156 atoms, with no surface and no hydrogen of their own. A learned potential cooled each from a melt, at 10 K/ps from 1,900 to 700 K, at no pressure. 2 more of this film's cells were dropped for beginning to crystallise. r²SCAN relaxed the cells to zero pressure, though a cube keeps a shear stress of about 1 GPa, and aged them: it put a vacancy (neutral, and +2) or a proton at each O, or a hydride beside each metal atom, relaxed, undid that and relaxed again, and kept any form that was over 0.04 eV lower with no O–O or metal–metal bond. A wider search can still find lower ones. A sputtered or ALD film isn't made so, and its structure may differ.", "known_errors": "An initial-state shift can have the wrong sign beside a defect: in our first 450 or so defects, r²SCAN's hole added 0.4 to 1.0 eV at a hydroxyl, and took 0.3 to 1.0 eV from a metal with trapped electrons, 0.2 ± 0.1 from a hydride's metal and 0.1 ± 0.2 from an O beside a vacancy. Beside a charged defect that was alone, with no free carriers, the shifts would be roughly 0.2 eV higher for each positive charge and lower for each negative one, which can be 100% of them, and that isn't added. The few drawn atoms leave the zero of the shifts with a hole unsure by about 0.04 eV, or 8% of a shift of 0.5 eV. In five defects' cells, a cutoff of 600 eV or four k-points moved r²SCAN's shifts by at most 0.01 eV, or 2% of their mean size. Between gases, such shifts were within about 5% of those of PySCF with all electrons, though each metal had only two or three gases. No larger cell was tried, and no second code has repeated a film.", "lab_check": "Against hydroxyls' measured O 1s shifts in eight crystalline hydroxides and oxyhydroxides, r²SCAN's were 14% (0.16 eV) off on average, mostly too small, which passes our bar of 25%. LAK's and HSE06's were 12% off. In amorphous InGaZnO₄, ZnGa₂O₄ and ZnAl₂O₄, seven separations of O 1s from a metal's line, less the same in that metal's own oxide, were 92% (0.23 eV) off in r²SCAN, which misses that bar, though the sources themselves scatter by 0.1 to 0.3 eV. The shifts of metal–metal bonds in GaSe and InSe had the right sign and were 33% too small, but are too few for a test. No shift at a vacancy or a hydride was checked.", "series": "XPS shifts: added H atoms in amorphous In–Ga–Zn oxide (In:Ga:Zn = 1:1:4)", "cell": {"name": "cell 4, site 133", "atoms_with_no_defect": "In12 Ga12 Zn48 O84", "side_Å": 12.52, "film's_density_g/cm³": 5.7}, "charge": "−1", "hydrogen_is": "a hydroxyl", "atoms_within_4_Å_of_the_defect_or_described_below,_by_their_numbers_in_this_cell,_xyz_in_Å": "H 156: 0.00 0.00 0.00; O 127: 0.06 0.34 0.95; O 106: -0.53 -0.30 -1.36; Zn 56: -2.18 0.11 -0.30; Zn 37: -0.82 -1.12 1.87; In 3: 1.76 1.50 0.92; Zn 34: 1.15 -1.02 -2.26; Zn 33: -0.54 1.45 -2.41; O 84: -0.58 -2.69 0.81; O 135: -2.64 0.00 1.58; O 77: 2.20 1.93 -1.06; O 133: -2.37 1.67 -1.52; Zn 49: -1.64 -1.53 -2.53; O 81: 0.86 0.43 -3.55; O 149: 0.17 -2.74 -2.47; O 151: 0.97 3.26 1.60; O 118: 2.82 -1.83 -1.80; O 104: -3.39 -1.25 -1.43; Ga 13: -2.58 1.69 2.36; In 6: 3.92 0.34 1.96", "about_this_form": ["Its H is bonded as at charge +1, and metals nearby trap the two further electrons. Except in Ga-rich films with no In, such forms nearly always lie over their site's form at +1 in HSE06, even with the Fermi level at the conduction edge.", "The film doesn't go back once this defect is undone, so its changes include a lasting rearrangement."], "atoms": [{"line": "O 1s of atom 127", "is": "a hydroxyl's O", "neighbours_(and_how_many_O_each_metal_has)": "Zn at 1.94 Å (4 O), In at 2.06 Å (3 O); H at 1.015 Å", "from_the_defect_Å": 1.01, "in_the_perfect_film": "Zn at 1.96 Å (4 O), In at 2.07 Å (5 O), In at 2.08 Å (5 O)", "moved_from_there_Å": 1.88, "initial-state_shift_in_r²SCAN_eV": -0.05, "of_which_the_change_from_the_perfect_film_eV": 0.2, "shift_with_the_hole_eV": {"r²SCAN": 0.51, "LAK": 0.58, "HSE06": 0.52}}, {"line": "In 3d of atom 6", "is": "a metal with a share of the trapped electrons", "neighbours": "O at 2.08, 2.13 and 2.14 Å; nearest metal In at 2.66 Å", "from_the_defect_Å": 4.4, "in_the_perfect_film": "O at 2.08, 2.13, 2.13, 2.17 and 2.37 Å; nearest metal Zn at 3.03 Å", "moved_from_there_Å": 0.25, "s_electrons_gained_in_r²SCAN": 0.16, "initial-state_shift_in_r²SCAN_eV": 0.15, "of_which_the_change_from_the_perfect_film_eV": 0.01, "shift_with_the_hole_eV": {"r²SCAN": -0.26, "LAK": -0.32, "HSE06": -0.29}}, {"line": "In 3d of atom 3", "is": "a metal with a share of the trapped electrons", "neighbours": "O at 2.05, 2.06 and 2.08 Å; nearest metal In at 2.66 Å", "from_the_defect_Å": 2.49, "in_the_perfect_film": "O at 2.06, 2.07, 2.08, 2.08 and 2.53 Å; nearest metal Zn at 3.00 Å", "moved_from_there_Å": 0.95, "s_electrons_gained_in_r²SCAN": 0.12, "initial-state_shift_in_r²SCAN_eV": -0.07, "of_which_the_change_from_the_perfect_film_eV": 0.29, "shift_with_the_hole_eV": {"r²SCAN": -0.43, "LAK": -0.51, "HSE06": -0.45}}], "other_atoms_within_4_Å": {"columns": "the atom (and its neighbours), its distance from the defect in Å, its initial-state shift in r²SCAN, and the change in that from the perfect film, in eV", "rows": ["O 106 (Zn4, was InZn3) 1.50 -0.60 -0.30", "Zn 56 (4 O) 2.20 0.39 0.29", "Zn 37 (4 O) 2.33 -0.30 -0.11", "Zn 34 (4 O) 2.73 -0.23 0.20", "Zn 33 (4 O) 2.87 -0.07 0.14", "O 84 (InGaZn) 2.87 -0.57 -0.12", "O 135 (GaZn3, was InGaZn2) 3.07 0.36 0.21", "O 77 (InZn2) 3.11 -0.34 0.30", "O 133 (Zn4) 3.27 0.01 0.16", "Zn 49 (5 O, was 4 O) 3.38 -0.16 -0.42", "O 81 (Zn4) 3.67 -0.52 0.06", "O 149 (In2Zn2) 3.69 -0.15 -0.26", "O 151 (In2Zn) 3.76 -0.34 -0.18", "O 118 (GaZn2) 3.81 -0.24 0.02", "O 104 (InZn4, was InZn3) 3.88 0.35 -0.20", "Ga 13 (4 O) 3.89 0.11 -0.02"]}, "initial-state_shifts_in_r²SCAN_of_the_cell's_83_O_other_than_a_hydroxyl's": {"mean_change_from_the_perfect_film_of_the_10_within_4_Å_eV": -0.03, "greatest_eV": {"here": 1.41, "at_the_same_sites_in_the_perfect_film": 1.41}, "number_over_+0.8_eV": {"here": 2, "at_the_same_sites_in_the_perfect_film": 3}}, "rough_addition_to_the_shifts_beside_the_defect_if_it_were_alone,_with_no_background_or_free_carriers,_as_a_point_charge_in_the_film's_calculated_static_permittivity_eV": -0.22, "mean_seconds_for_one_hole_on_16_vCPUs,_with_the_last_two_starting_from_r²SCAN's_orbitals": {"the start in PBEsol": 211, "r²SCAN": 321, "LAK": 368, "HSE06": 2137}, "run_times": ["r²SCAN ground state, with core levels and field gradients, in VASP, 2 runs (156 to 157 atoms): 666 to 714 s each on 16 vCPUs (AMD EPYC).", "single points with a core hole in r²SCAN, then LAK, then HSE06, in VASP, 3 runs (157 atoms): 2,299 to 4,008 s each on 16 vCPUs (AMD EPYC, Intel Xeon).", "LAK ground state, with core levels and field gradients, in VASP (157 atoms): 1,128 s on 16 vCPUs (Intel Xeon).", "HSE06 ground state, with core levels and field gradients, in VASP (157 atoms): 2,792 s on 16 vCPUs (Intel Xeon)."]}